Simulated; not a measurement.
{"material": "amorphous Hf₆₃Ti₁₉Al₁₈ oxide", "nominal_atomic_percent": {"Al": 6.19, "Hf": 21.65, "O": 65.64, "Ti": 6.53}, "how_its_cells_were_made": "The learned potential PET-MAD-S 1.6 cooled 6 melts of about 99 atoms (starting temperature 3900 to 4400 K) at 85 to 97 K/ps, with its pressure corrected to DFT's, to 45% of their starting temperature, and then to 300 K in a few ps. VASP, in r²SCAN+rVV10 without spin, then relaxed each glass's atoms and volume at 0 K. Springs kept the hot anions from pairing. So fast a quench leaves more disorder than a real glass has, and the composition may really crystallise or unmix.", "cell": "Number 6 of 6. One cell's values scatter about the glass's.", "atoms_in_the_cell": {"Al": 6, "Hf": 22, "O": 65, "Ti": 6}, "structure": {"method": "A learned potential's quench, last relaxed in r²SCAN+rVV10 by our DFT code.", "cubic_cell_side_angstrom": 10.472, "positions_angstrom": {"Al": [[0.04, 9.35, 2.24], [4.22, 0.33, 1.59], [1.45, 7.82, 5.06], [1.9, 0.27, 4.05], [8.25, 7.42, 0.06], [0.61, 6.35, 1.76]], "Hf": [[9.17, 2.26, 3.43], [4.35, 9.33, 5.27], [6.75, 4.43, 9.36], [7.4, 10.02, 0.63], [1.63, 1.82, 0.96], [4.1, 2.36, 3.94], [6.7, 9.46, 7.56], [6.92, 1.96, 5.92], [1.13, 4.7, 9.07], [9.22, 4.19, 0.84], [1.27, 1.46, 7.47], [3.12, 7.66, 2.42], [3.68, 4.37, 1.4], [3.74, 3.57, 7.04], [5.02, 7.84, 10.38], [9.32, 7.28, 7.45], [2.1, 7.88, 7.99], [0.01, 9.87, 9.6], [9.1, 4.33, 6.38], [8.58, 7.05, 3.88], [8.92, 1.95, 8.64], [9.8, 9.96, 5.55]], "O": [[8.69, 0.34, 9.9], [1.12, 0.48, 5.68], [5.75, 6.45, 9.14], [0.02, 3.66, 4.37], [1.9, 10.04, 8.38], [5.08, 2.65, 5.84], [1.6, 6.12, 4.72], [0.14, 0.34, 3.42], [7.66, 8.83, 3.48], [5.78, 7.82, 6.51], [4.5, 2.43, 1.89], [2.71, 0.81, 2.53], [3.97, 9.01, 1.28], [9.24, 6.24, 5.54], [7.63, 2.83, 10.35], [4.7, 9.97, 7.27], [6.25, 10.34, 5.47], [2.34, 3.23, 2.68], [2.94, 8.11, 6.19], [6.82, 8.05, 0.88], [9.28, 8.7, 0.91], [0.27, 7.94, 8.98], [6.2, 1.95, 3.66], [2.37, 3.61, 0.04], [5.64, 4.11, 0.61], [0.75, 10.4, 0.93], [8.11, 8.17, 8.9], [1.82, 3.48, 7.65], [2.5, 6.02, 8.5], [5.13, 4.24, 8.26], [4.64, 5.38, 6.06], [2.78, 3.48, 5.17], [1.18, 7.99, 1.82], [5.9, 0.81, 0.96], [7.66, 3.34, 7.63], [4.45, 7.5, 3.95], [2.36, 8.98, 3.96], [5.93, 9.63, 9.51], [0.62, 1.5, 9.45], [9.79, 3.63, 9.49], [6.9, 6.01, 4.11], [8.05, 0.75, 2.24], [3.37, 0.79, 0.01], [8.06, 3.33, 4.99], [10.35, 2.68, 1.7], [8.05, 5.68, 10.39], [0.46, 8.23, 6.48], [3.48, 0.68, 4.93], [7.56, 5.78, 7.39], [10.26, 5.49, 7.72], [10.26, 8.41, 4.03], [0.31, 5.53, 0.3], [9.5, 5.99, 2.44], [3.6, 8.5, 9.14], [7.94, 3.49, 2.33], [8.34, 8.76, 6.35], [7.34, 0.89, 7.62], [2.13, 5.65, 2.34], [4.15, 6.42, 1.1], [8.46, 0.86, 4.86], [3.37, 1.63, 7.82], [4.53, 4.52, 3.36], [9.95, 0.16, 7.64], [5.11, 10.07, 3.19], [10.02, 2.59, 6.99]], "Ti": [[3.71, 0.04, 8.79], [5.17, 5.87, 4.35], [1.65, 4.42, 4.04], [6.83, 10.43, 3.66], [6.42, 2.56, 1.58], [5.79, 6.22, 7.31]]}}, "density": {"method": "The volume that VASP's r²SCAN+rVV10 gave after the learned potential's quench.", "known_error": "It was 4% from the measured density (root mean square) in 45 oxide glasses and dense films.", "g_per_cm3": 7.83}, "thermal_conductivity": {"method": "Calculated by the harmonic theory of Allen and Feldman, in r²SCAN+rVV10 without spin, by our plane-wave PAW DFT code. That relaxed the cell's atoms again at its volume, to 0.003 eV/Å, and found its force constants by perturbation theory, at 500 eV and Γ. They were interpolated to 4×4×4 wavevectors, with the long-ranged forces of the Born charges. A mode's diffusivity sums its couplings to the others by the heat flux, and we gave that sum's delta function a Gaussian's standard deviation of 1.2 meV, which is four spacings of the lower half of the modes. The modes have Bose–Einstein statistics, and the structure is frozen at every temperature. Anharmonicity, the long free paths of sound waves, any electrons' heat and a film's interfaces are left out.", "known_error": "It usually reads low, and it failed its check on films. For about 55 bulk oxide glasses at room temperature, it gave a median 0.8 of the measured value, and 0.65 to 1.1 for eight in ten. About a quarter of those were measured as diffusivities, which we multiplied by our own heat capacities. For 19 oxide and nitride films the median was 0.8 too, but that range was 0.5 to 1.6, and it predicted the changes between one laboratory's films no better than assuming none. In–Zn and In–Ga–Zn oxides read 0.45 to 0.75, and no oxide of Hf or Zr could be checked. Other temperatures are nearly unchecked, and the cold values can be much lower still, as Si₃N₄'s was at 100 K.", "at_300_k_w_per_m_k": 0.913, "along_x_y_and_z_at_300_k_w_per_m_k": [0.919, 0.957, 0.862], "by_temperature_w_per_m_k": {"100 K": 0.41, "150 K": 0.588, "200 K": 0.729, "250 K": 0.835, "300 K": 0.913, "400 K": 1.01, "500 K": 1.07, "600 K": 1.1}}, "dielectric_response": {"method": "Perturbation theory in r²SCAN+rVV10 by our DFT code, on a shifted 2×2×2 mesh, with the ions' part from the harmonic modes at Γ. One soft mode can dominate that part in a cell.", "known_error": "These weren't themselves checked against measurements. In 356 oxide cells both constants were a median 2% above those of a method in VASP, whose static constant erred by about 25% against measured oxides. That one was 1.6 to 1.8 times too high for five of nine films with much La or Zr, and only 0.4 to 0.6 of the four highest measured constants, those of Nb₂O₅, SrTa₂O₆, LaLuO₃ and a bismuth borate.", "electronic_dielectric_constant": 4.41, "static_dielectric_constant": 21.4, "mean_born_charges_e": {"Al": 3.17, "Hf": 5.09, "O": -2.43, "Ti": 4.51}}, "run_times": ["r²SCAN+rVV10 relaxation, perturbation theory with a field and Allen–Feldman sums in our DFT code (99 atoms): 712 s on 16 vCPUs (AMD EPYC)."]}